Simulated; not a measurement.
{"formula": "Fe2HfSi", "space_group": "Cmcm", "property": "Bader charges", "method": {"name": "r²SCAN, with Bader's analysis of the density", "program": "our DFT code", "known_error": "In our tests on over 100 crystals, our DFT code's and VASP's mean charges of an element differed by 0.01 e in the median, and by about 0.3 e at most, in perchlorates, where our DFT code's match a calculation with all the electrons."}, "notes": ["A Bader charge is not an oxidation state: in a salt it's usually smaller, and in an alloy it also counts how the atoms share the space.", "Our own script averages the atoms' charges, and gives any maximum of the density on a bond between two like atoms of a non-metal or metalloid to those atoms.", "Electrons between the atoms, as in an electride, count as an atom's unless the density has a maximum there.", "The values leave out spin–orbit coupling.", "The remaining notes are on the crystal's structure and ground state.", "r²SCAN puts the magnetic metals Cr, Fe and Co too low in energy beside many of their compounds, so one that has been made can seem unstable, most of all where that element is among its competing phases.", "r²SCAN can give a metal moments that are too large, or that the real one lacks, and can choose the wrong order."], "structure": {"cell": {"a": 3.335, "b": 9.671, "c": 7.011}, "sites": [["Fe", "8f", 0, 0.147, 0.0476], ["Hf", "4c", 0, 0.454, 0.25], ["Si", "4c", 0, 0.7321, 0.25]], "relaxed_in": "r²SCAN", "starting_structure": "a calculated one from the Alexandria database"}, "values": {"mean_charges_e": {"Fe": -0.38, "Hf": 1.52, "Si": -0.76}, "mean_basin_volumes_Å3": {"Fe": 14.0, "Hf": 13.8, "Si": 14.7}}, "ground_state": {"method": "r²SCAN", "program": "our DFT code", "energy_above_hull_meV_per_atom": 104, "magnetic_order": "antiferromagnetic"}, "run_times": {"this_property": ["Our DFT code, r²SCAN single point with Bader charges (8 atoms, 750 k-points, spin-polarised): 35 s on 16 vCPUs (AMD EPYC)."]}}